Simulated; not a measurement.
{"formula": "KBi2", "space_group": "Fd-3m", "property": "electric field gradients and quadrupole couplings", "method": {"name": "r²SCAN+rVV10", "program": "dft", "known_error": "In our tests on 74 crystals, 83 quadrupole couplings of various elements lay typically 10% from the measured ones, and within 25% four times in five, though small ones can be far off."}, "notes": ["The gradients are for atoms at rest. Vzz is the tensor's principal value of largest size. A coupling is the size of eQVzz/h, for the isotope's tabulated quadrupole moment Q (Stone, IAEA, INDC(NDS)-0833, 2021, and for Bi arXiv:2503.19488). The gradients are calculated with harder PAW data than usual, which can change the gradients at elements other than Bi by about a tenth.", "Spin–orbit coupling is left out, which can move the gradients at and beside Bi. In our tests it moved some heavy elements' by next to nothing, and Bi's in Bi₂Se₃ by over half."], "caution": "The crystal's structure or ground state is in some doubt; see the notes after the results.", "structure": {"origin_choice": 2, "cell": {"a": 9.459}, "sites": [["K", "8a", 0.125, 0.125, 0.125], ["Bi", "16d", 0.5, 0.5, 0.5]], "relaxed_in": "r²SCAN+rVV10", "starting_structure": "a calculated one from the Materials Project"}, "values": {"sites": {"K": {"Vzz_1e21_V_per_m2": 0.0}, "Bi": {"Vzz_1e21_V_per_m2": 48.0, "asymmetry": 0.0, "Vzz_axis": "along ⟨111⟩", "isotope": "209Bi", "quadrupole_coupling_size_MHz": 490, "highest_NQR_line_MHz": 81.7}}}, "ground_state": {"method": "r²SCAN+rVV10", "program": "dft", "energy_above_hull_meV_per_atom": 0, "magnetic_order": "none"}, "notes_on_the_results": {"notes": ["Among the atoms of Bi, Vzz lies along 4 different directions.", "By Löwdin's projections, Bi's p orbital along the axis of Vzz holds 0.92 electrons, and the two across it 1.25 each on average. These counts move charge from anions to cations, so they compare only between sites with like neighbours, and to about 0.03 electron. In our tests such counts followed large changes of a gradient, but not always those of about 10%.", "The remaining notes are on the crystal's structure and ground state.", "Learned potentials relaxed some other structures of this formula and put them higher, and DFT didn't calculate them, so one may still be lower."]}, "run_times": {"this_property": ["r²SCAN+rVV10 single point with electric field gradients, 2 runs (6 atoms, 800 eV cutoff): 25 s (1,024 k-points) and 39 s (12×12×12 k-mesh) on 4 vCPUs (AMD EPYC).", "r²SCAN+rVV10 single point (6 atoms, 432 k-points): 6 s on 4 vCPUs (AMD EPYC).", "Together these used 4.7 vCPU-minutes."]}}